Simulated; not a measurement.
{"formula": "Y4RuIr", "space_group": "P2_1/c", "property": "orbital make-up of the electronic states", "method": {"name": "r²SCAN, with Löwdin's projections of the states", "program": "our DFT code", "known_error": "In our tests on 61 crystals, our DFT code and VASP agreed within 0.05 eV on a centre and 1 point on a share nine times in ten, but another choice of orbitals often changes a share by 10 to 60% of itself, and typically moves a centre by 0.1 eV, or by 0.3 for an early metal's d and 0.7 for a metal's p."}, "notes": ["Our DFT code projects the states on free atoms' orbitals, made orthogonal by Löwdin's method, and our own script averages over energy, so counts and shares are approximate.", "A shell's centre is the mean energy of the middle 80% of its filled states, over all its element's atoms, and its marks are the means around their 10% and 90% points. Its count includes its share of the bonds, so a formally empty shell has one too.", "Energies are from the Fermi level, and states are counted down to −12 eV, or −17 for Y 4d. A shell may have gaps between its marks, so its centre is a mean and needn't be a level. Weight in a distant band can pull a mark far out, and the centre too.", "Densities of states are of both spins, and are converged to about 5%, except beside narrow peaks and in dips. Those at the Fermi level are averaged over about 0.1 eV, so beside a steep edge they take in its tail.", "The rest of the states lies in shells that aren't named, such as most elements' outer s, or in no orbital, as between the atoms. Most metals' empty p shells aren't projected on, so their neighbours' counts and shares take in part of that weight.", "The d shell of Y is wide enough to take in part of the neighbours' states, so its weight in the filled states and at the Fermi level can be too high.", "These states are calculated without spin–orbit coupling, which would split Ir 5d."], "caution": "The crystal's structure or ground state is in some doubt; see the notes after the results.", "values": {"filled_shells": {"Y 4d": {"electrons_per_atom": 1.9, "centre_eV": -1.99, "lower_mark_eV": -3.2, "upper_mark_eV": -0.4}, "Ru 4d": {"electrons_per_atom": 7.7, "centre_eV": -1.84, "lower_mark_eV": -2.6, "upper_mark_eV": -1.2}, "Ir 5d": {"electrons_per_atom": 8.2, "centre_eV": -2.75, "lower_mark_eV": -3.2, "upper_mark_eV": -1.9}}, "states_at_the_fermi_level_per_eV_per_atom": 0.47, "mean_states_per_eV_per_atom_in_ranges_from_the_fermi_level": {"−1.5 to 0 eV": 0.63, "−0.3 to 0 eV": 0.46, "0 to 0.3 eV": 0.5, "0 to 1.5 eV": 0.82}, "shares_at_the_fermi_level_percent": {"Y 4d": 64, "Ru 4d": 7, "Ir 5d": 4, "the rest": 25}, "states_at_the_fermi_level_per_eV_per_atom_of_its_element": {"Y 4d": 0.46, "Ru 4d": 0.19, "Ir 5d": 0.11}}, "structure": {"cell": {"a": 6.813, "b": 6.811, "c": 6.811, "beta": 90.45}, "sites": [["Y", "4e", 0.1635, 0.1658, 0.6674], ["Y", "4e", 0.3323, 0.6651, 0.6638], ["Ru", "2a", 0, 0, 0], ["Ir", "2d", 0.5, 0, 0.5]], "relaxed_in": "r²SCAN", "starting_structure": "a calculated one from the Alexandria database"}, "ground_state": {"method": "r²SCAN", "program": "our DFT code", "energy_above_hull_meV_per_atom": 60, "magnetic_order": "none"}, "notes_on_the_results": {"notes": ["Within 1.5 eV of the Fermi level the density of states, per eV and atom and averaged over about 0.1 eV, is highest (1.78) at +1.00 eV. It stays above half of that from +0.78 to +1.13 eV. Within 1.5 eV of the Fermi level it is lowest (0.19) at +1.30 eV.", "The remaining notes are on the crystal's structure and ground state.", "Another structure of this formula, one from Alexandria in space group C2/c, lies 50 meV per atom below the crystal."]}, "run_times": {"this_property": ["Our DFT code, r²SCAN single point with density of states (12 atoms, 5×5×5 k-mesh, 10×10×10 k-mesh for the density of states): 2.1 min on 16 vCPUs (Intel Xeon)."]}}